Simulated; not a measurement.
{"material": "amorphous Zr₅₇Ba₃₃Ti₁₀ oxide", "family": "optical oxide films and glasses", "design": {"base": "Zr", "second": "Ti", "second_percent": 10, "third": "Ba", "third_percent": 33, "fourth": null, "fourth_percent": 0}, "nominal_atomic_percent": {"Ba": 12.36, "O": 62.55, "Ti": 3.75, "Zr": 21.35}, "method": "One cell of this glass, which learned potentials quenched from the melt and DFT then relaxed. One cell's values scatter about the glass's. Springs kept the hot anions from pairing. So fast a quench leaves more disorder than a real glass has, and the composition may really crystallise or unmix. VASP then calculated the cells in r²SCAN+rVV10 at one k-point, without spin. A cell counts as relaxed if no force is over 0.15 eV/Å. A learned potential proposes how the ions follow a strain or a field, and directions in which it slides are pinned. That can leave one cell's modulus a fifth too high. The moduli are Voigt's averages, an upper bound. Neighbours are counted within 1.32 times the cation's usual distance to its three nearest anions, and their means are over the cations. The mean bond length averages each kind of bond's median. The formation energy is from the elements' crystals and molecules, whose runs had their own cutoff and k-meshes, with no correction. The electrons' responses are plain r²SCAN's. The spectrum is of independent electrons on a finer mesh, with the empty bands raised by HSE06's shift. Tauc's line is fitted where α is 30,000 to 200,000 per cm, and no gap is given where it ends well below the cells' lowest transitions. The index is at 633 nm, from ε∞ in a finite field, with that spectrum's dispersion.", "check_against_measurements": {"summary": "Against measurements on dense films and bulk glasses of oxides and oxynitrides, this method's mean error, and its root-mean-square error in a change, were: density 1% low and 5% (45 cases); Young's modulus 18% low and 21% (29 cases); index 1% high and 3% (34 cases); dielectric constant κ 3% low and 37% (76 cases); Tauc gap 13% low and 23% (31 cases, and 1 with no value). Over amorphous materials of all sorts, they were 1% high and 2% for 50 bond lengths, and 1% high and 13% for 53 coordination numbers. No formation energy or thermal conductivity was compared.", "properties": {"density": {"bar": "met", "least_change_taken_as_resolved": "12%"}, "Young's modulus": {"bar": "missed, with an error in a change of 21% (23% among films), against a bar of 11% and 64% for predicting no change", "least_change_taken_as_resolved": "26%"}, "refractive index": {"bar": "missed, with an error in a change of 4.1% among films, against a bar of 3.5% and 19% for predicting no change", "least_change_taken_as_resolved": "7%"}, "dielectric constant κ": {"bar": "missed, with an error in a change of 37% (45% among films), against a bar of 15% and 90% for predicting no change", "least_change_taken_as_resolved": "57%"}, "Tauc gap": {"bar": "missed, with an error in a change of 23%, against a bar of 9% and 39% for predicting no change", "least_change_taken_as_resolved": "26%"}, "mean bond length": {"bar": "missed, with an error in a change of 2.7% among films, against a bar of 2% and 22% for predicting no change", "least_change_taken_as_resolved": "4%"}, "mean coordination number": {"bar": "missed, with an error in a change of 13% (15% among films), against a bar of 10% and 69% for predicting no change", "least_change_taken_as_resolved": "17%"}}}, "known_limit": "In the comparison with measurements, five of nine films with much La or Zr had a calculated κ of 1.6 to 1.8 times the measured one, though two of LaLuO₃ had a third too little. So a rise in κ that comes from adding either may not be real.", "atoms_in_the_cell": {"Ba": 12, "O": 62, "Ti": 4, "Zr": 21}, "density_g_per_cm3": 5.075, "youngs_modulus_gpa": 84.275, "mean_coordination": 6.27, "mean_bond_length_angstrom": 2.338, "formation_energy_ev_per_atom": -3.524, "static_dielectric_constant": 17.213, "refractive_index": 1.999, "tauc_gap_ev": 5.143, "bulk_modulus_gpa": 73.756, "shear_modulus_gpa": 32.177, "electronic_dielectric_constant": 3.868, "hse06_gap_between_levels_at_gamma_ev": 5.095, "failures": [], "structure_from_the_learned_potential": {"cubic_cell_side_angstrom": 11.554, "positions_angstrom": {"Ba": [[1.117, 8.243, 1.974], [9.915, 4.49, 6.785], [9.877, 2.748, 10.23], [0.17, 7.43, 9.836], [4.934, 9.566, 4.837], [6.318, 3.294, 0.701], [3.956, 10.249, 8.42], [2.911, 3.427, 10.223], [0.879, 7.628, 5.939], [3.95, 1.832, 4.121], [0.87, 1.279, 1.713], [8.926, 9.594, 7.203]], "O": [[5.667, 1.024, 1.98], [2.969, 11.453, 2.852], [11.249, 0.349, 10.919], [8.296, 6.944, 10.958], [5.095, 4.076, 3.036], [9.881, 7.208, 6.328], [7.619, 2.596, 4.299], [8.802, 0.541, 6.202], [5.446, 2.344, 9.823], [7.543, 7.469, 8.5], [2.163, 8.32, 8.12], [2.288, 9.122, 4.343], [7.705, 9.651, 0.03], [11.22, 3.348, 2.366], [9.955, 5.358, 9.238], [7.902, 5.562, 5.202], [0.332, 11.182, 5.702], [9.652, 0.572, 3.565], [6.023, 7.569, 0.469], [5.236, 11.266, 10.878], [7.365, 8.181, 5.406], [2.721, 6.31, 10.152], [8.099, 7.66, 2.569], [0.314, 5.203, 5.465], [7.612, 2.18, 8.165], [6.198, 0.347, 4.693], [5.049, 9.737, 2.052], [10.057, 9.471, 9.5], [2.84, 4.273, 4.425], [4.959, 7.883, 7.069], [5.761, 3.167, 6.22], [5.263, 5.647, 5.468], [9.925, 5.733, 3.165], [1.822, 0.21, 8.695], [2.617, 0.455, 11.495], [2.834, 2.996, 1.728], [7.37, 4.399, 10.127], [7.488, 5.164, 7.721], [0.592, 3.995, 11.269], [1.264, 5.286, 2.461], [7.859, 10.393, 2.816], [10.257, 9.738, 1.083], [6.946, 10.092, 9.028], [1.512, 9.518, 10.904], [0.426, 10.684, 3.018], [2.961, 11.462, 5.768], [3.297, 6.915, 1.728], [4.355, 4.897, 0.358], [2.849, 2.727, 7.04], [11.329, 1.955, 7.139], [8.361, 2.041, 1.764], [10.426, 8.626, 4.045], [9.562, 4.358, 0.817], [4.813, 7.991, 9.813], [4.626, 4.92, 8.256], [1.142, 1.904, 4.664], [10.919, 6.589, 0.751], [8.356, 0.64, 10.444], [7.613, 4.786, 2.531], [10.252, 3.105, 4.665], [2.547, 5.87, 6.939], [5.822, 0.34, 7.551]], "Ti": [[11.511, 4.801, 1.131], [1.787, 10.807, 4.331], [8.284, 5.843, 9.413], [1.355, 11.198, 10.433]], "Zr": [[3.7, 4.443, 6.334], [6.613, 6.782, 6.625], [4.306, 11.387, 1.139], [6.567, 0.545, 9.52], [9.213, 3.505, 2.874], [9.557, 10.593, 10.942], [10.009, 10.205, 2.967], [8.944, 6.238, 1.314], [3.524, 6.957, 8.349], [6.859, 8.974, 1.67], [6.512, 4.375, 4.378], [10.543, 1.19, 5.378], [4.154, 6.805, 11.546], [7.447, 0.802, 3.093], [3.324, 4.77, 2.296], [0.745, 3.94, 4.148], [6.952, 1.381, 6.302], [6.268, 3.678, 8.508], [1.619, 1.141, 6.86], [9.087, 7.121, 4.518], [6.797, 8.443, 10.115]]}}, "structure_relaxed_by_dft": {"cubic_cell_side_angstrom": 11.581, "positions_angstrom": {"Ba": [[1.115, 8.253, 2.002], [9.934, 4.509, 6.791], [9.899, 2.754, 10.223], [0.174, 7.457, 9.881], [4.938, 9.594, 4.817], [6.338, 3.306, 0.715], [3.981, 10.26, 8.428], [2.937, 3.406, 10.273], [0.862, 7.654, 5.965], [3.965, 1.83, 4.148], [0.874, 1.275, 1.719], [8.926, 9.624, 7.219]], "O": [[5.676, 1.036, 2.003], [2.975, 11.47, 2.868], [11.288, 0.349, 10.945], [8.328, 6.955, 10.981], [5.103, 4.077, 3.05], [9.887, 7.225, 6.339], [7.637, 2.613, 4.312], [8.832, 0.559, 6.225], [5.468, 2.366, 9.854], [7.561, 7.492, 8.519], [2.162, 8.329, 8.147], [2.287, 9.136, 4.353], [7.74, 9.669, 0.018], [11.242, 3.346, 2.368], [9.979, 5.369, 9.25], [7.911, 5.581, 5.222], [0.338, 11.226, 5.717], [9.668, 0.57, 3.588], [6.041, 7.593, 0.463], [5.247, 11.311, 10.909], [7.376, 8.201, 5.415], [2.724, 6.321, 10.181], [8.132, 7.677, 2.562], [0.325, 5.217, 5.483], [7.633, 2.204, 8.182], [6.225, 0.35, 4.717], [5.065, 9.766, 2.038], [10.074, 9.486, 9.516], [2.847, 4.284, 4.428], [4.966, 7.902, 7.088], [5.772, 3.182, 6.225], [5.275, 5.658, 5.487], [9.942, 5.734, 3.187], [1.839, 0.212, 8.717], [2.614, 0.453, 11.523], [2.858, 2.988, 1.709], [7.403, 4.407, 10.149], [7.503, 5.182, 7.744], [0.587, 3.966, 11.296], [1.266, 5.277, 2.456], [7.882, 10.424, 2.809], [10.285, 9.779, 1.09], [6.942, 10.118, 9.054], [1.507, 9.537, 10.943], [0.425, 10.707, 3.037], [2.962, 11.482, 5.781], [3.303, 6.923, 1.733], [4.369, 4.907, 0.36], [2.861, 2.727, 7.037], [11.358, 1.971, 7.159], [8.378, 2.053, 1.781], [10.447, 8.645, 4.064], [9.584, 4.36, 0.826], [4.819, 8.009, 9.831], [4.63, 4.93, 8.275], [1.138, 1.923, 4.672], [10.944, 6.587, 0.756], [8.385, 0.637, 10.453], [7.626, 4.811, 2.536], [10.28, 3.12, 4.676], [2.552, 5.889, 6.95], [5.845, 0.357, 7.573]], "Ti": [[11.534, 4.789, 1.124], [1.793, 10.825, 4.337], [8.306, 5.86, 9.431], [1.365, 11.222, 10.457]], "Zr": [[3.702, 4.458, 6.34], [6.625, 6.801, 6.642], [4.32, 11.425, 1.147], [6.582, 0.558, 9.544], [9.23, 3.524, 2.891], [9.589, 10.622, 10.964], [10.029, 10.227, 2.982], [8.968, 6.247, 1.309], [3.527, 6.963, 8.374], [6.888, 8.998, 1.661], [6.523, 4.389, 4.389], [10.577, 1.203, 5.392], [4.168, 6.822, 11.572], [7.467, 0.805, 3.106], [3.333, 4.772, 2.296], [0.741, 3.953, 4.153], [6.975, 1.404, 6.321], [6.284, 3.699, 8.528], [1.625, 1.141, 6.879], [9.096, 7.14, 4.52], [6.811, 8.46, 10.137]]}}, "run_times": ["melt and quench on the learned potential PET-MAD-S 1.6 (with VASP's single points, to correct its pressure), 6 runs (99 to 101 atoms): 4,498 to 5,529 s each on 4 vCPUs (AMD EPYC, Intel Xeon).", "r²SCAN+rVV10 relaxation in VASP, 6 runs (99 to 101 atoms): 421 to 1,488 s each on 16 vCPUs (AMD EPYC, Intel Xeon).", "r²SCAN response to a field in VASP, 4 runs (99 to 101 atoms): 1,454 to 3,040 s each on 16 vCPUs (AMD EPYC, Intel Xeon).", "r²SCAN+rVV10 force constants in VASP, 4 runs (99 to 101 atoms): 567 to 890 s each on 16 vCPUs (AMD EPYC, Intel Xeon).", "r²SCAN+rVV10 elastic constants in VASP, 5 runs (99 to 101 atoms): 1,231 to 2,272 s each on 16 vCPUs (AMD EPYC).", "HSE06 levels in VASP, 4 runs (99 to 101 atoms): 367 to 484 s each on 16 vCPUs (AMD EPYC).", "r²SCAN optical spectrum in VASP, 4 runs (99 to 101 atoms): 1,038 to 1,619 s each on 16 vCPUs (AMD EPYC).", "r²SCAN+rVV10 elastic constants in VASP, with no result: 1,868 s on 16 vCPUs (AMD EPYC)."]}